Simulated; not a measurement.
{"property": "adsorption energy", "adsorbate": "MoCl5", "adsorbate_name": "molybdenum pentachloride", "adsorbate_formula": "Cl5Mo", "surface": "TiN(111), with a full layer of O in the places of the next N", "series": ["Adsorption of compounds of Mo on TiN(111), with a full layer of O in the places of the next N, changing the ligands", "Adsorption of the compounds MCl5 on TiN(111), with a full layer of O in the places of the next N, changing the central atom M", "Adsorption of MoCl5 on TiN(111), changing how the surface is ended"], "definition": "The energy of the slab with one adsorbate, less those of the relaxed clean slab and the free adsorbate, so that a negative one means binding. It has no zero-point, thermal or spin–orbit term.", "method": "Plane-wave PAW DFT, with a dipole correction and Gaussian smearing of 0.2 eV, extrapolated to none. r²SCAN+rVV10 relaxed the slabs at a cutoff of 570 eV with a shifted 2×2 mesh, and their energies are single points with a shifted 3×3 mesh. rev-vdW-DF2 and vdW-DF2 each relaxed the lowest structure and its references again, with no search of its own (so a looser form may be lower in it) and with the slab scaled to its own lattice, at 510 eV (570 for vdW-DF2). The free adsorbate is in a box, at Γ with 0.01 eV of smearing. The DFT code's cutoffs are the middle of a smooth edge, and its single points have its search for lower electronic states. Its runs with the adsorbate are spin-polarised, with a free moment.", "slab": "The slab was cut from the bulk crystal, with 7 atomic layers, of which 4 are Ti. The lowest 3 are held at the bulk's places. A held layer of O covers its back. Its cell has 48 Ti, 36 N and 24 O, and one adsorbate on one side, which is 1.08 per nm².", "search": "The learned potential PET-MAD with D3 and another learned potential proposed poses from 208 starts and 48 further moves. DFT took a few steps in 10 trials, and went on to relax 4. The search was for the whole molecule, and didn't look for its reactions, whose products may lie much lower. Starts were put in contact, so a barrier may lie between the gas and a structure here.", "known_errors": "This sort of face wasn't checked against measurements. On others r²SCAN+rVV10 mostly bound small adsorbates too strongly, with mean errors of 23% for atoms, radicals and CO on bare metals, 31% for other molecules there and 41% on bare conducting compounds. Against the RPA on its own structures, on Cu, Ru, Mo and TiN, r²SCAN+rVV10 bound molecules more strongly by 0.42 eV on average (44%, in 38 cases), and atoms and radicals by 0.45 eV (12%, in 17). rev-vdW-DF2 did so by 21% and 13%. In 70 random cases, two searches that were at least as thorough as this one differed by over 0.05 eV in five (by up to 1.2 eV, or about 50%), and in a sixth only one of them found a minimum with the molecule whole. So a lower structure is missed in a few per cent or more. In 25 cases, 1.3 to 2 times the area moved the energy by 0.02 eV on average (1%), and 0.19 at most. On ten metallic faces two more held layers moved CO's and O's energies by 0.06 eV on average (2%), and by 0.13 at most.", "notes": ["The full, ordered layer is an idealised ending."], "adsorption_energy_eV": {"r²SCAN+rVV10": -1.86, "rev-vdW-DF2": -1.29, "vdW-DF2": null}, "why_null": {"vdW-DF2": "It didn't keep this form in that functional. It is split into Cl4Mo (with no bond to the surface) and Cl (bonded to the surface's Ti). Within the adsorbate 1 Mo–Cl bond opened. Within the slab 3 Ti–N bonds opened."}, "agreement": "The 2 functionals agree on the sign. They span 0.57 eV, or 31% of r²SCAN+rVV10's value.", "in_r²SCAN+rVV10": {"geometry": {"about": "A bond here is a distance within 0.4 Å of the sum of two covalent radii, or 0.3 Å with H.", "binding": "2 of its Cl are each bonded to 1 Ti of the surface. Within the slab 3 Ti–N bonds opened.", "bonds_to_the_surface": {"adsorbate Cl (which had bonds to 1 Mo) to surface Ti (which had 3 N and 3 O among its neighbours)": {"ang": [2.36, 2.63], "bond_index_ICOBI": [0.64, 0.31]}}, "height_of_its_lowest_Cl_over_the_outermost_O_ang": 2.62, "its_most_changed_bonds_free_and_adsorbed_ang": {"Mo–Cl": [[2.307, 2.594], [2.222, 2.329], [2.306, 2.271], [2.235, 2.238]]}, "largest_move_in_the_slab_but_for_H_ang": {"Ti": 1.78}, "shortest_distance_to_its_periodic_images_ang": 6.5}, "parts_of_the_energy_eV": {"straining_the_slab": 1.87, "straining_the_adsorbate": 0.56, "joining_the_two_in_those_shapes": -4.3}, "rVV10's_term_within_the_whole_eV": -0.32, "bader_charges_e": {"net_on_the_adsorbate's_atoms": -0.61, "at_its_closest_bonds_before_and_after": {"adsorbate Cl (which had bonds to 1 Mo)": [-0.46, -0.59], "surface Ti (which had 3 N and 3 O among its neighbours)": [2.09, 2.21]}}, "dipole_of_the_free_adsorbate_debye": 0.6, "work_function_clean_and_covered_eV": [5.64, 5.72], "d_band_centre_of_the_clean_site_from_the_fermi_level_eV": {"Ti": 0.69}, "moments_muB": {"free_adsorbate": 1.0, "clean_slab": 0.0, "slab_with_the_adsorbate": 2.0, "of_which_on_the_adsorbate_by_hirshfeld": 1.96}, "vibrations": {"about": "Harmonic and unscaled. The slab is fixed but for atoms bonded to the adsorbate (unless 6.5 or more times as heavy as their partner), so some modes are partly the slab's. The zero-point change is with all of it fixed. The adsorbed list has only modes with over 12% of their kinetic energy on the adsorbate. Modes against the surface are rough, and those under 100 cm⁻¹ aren't listed.", "free_per_cm": [442, 415, 394, 383, 321, 184, 177, 175, 147, 123], "adsorbed_per_cm": [438, 416, 406, 391, 378, 353, 328, 229, 219, 183, 145, 137, 124, 115], "change_of_zero_point_energy_on_adsorption_eV": 0.02}, "other_relaxed_structures": [{"binding": "3 of its Cl are each bonded to 1 Ti of the surface. Within the slab 3 Ti–N bonds opened.", "closest_bonds": ["adsorbate Cl (which had bonds to 1 Mo) to surface Ti (which had 3 N and 3 O among its neighbours), 2.40 Å", "adsorbate Cl (which had bonds to 1 Mo) to surface Ti (which had 3 N and 3 O among its neighbours), 2.73 Å"], "energy_from_the_same_zero_eV": -1.81}, {"binding": "1 of its Cl is bonded to 1 Ti of the surface. Within the slab 3 Ti–N bonds opened.", "closest_bonds": ["adsorbate Cl (which had bonds to 1 Mo) to surface Ti (which had 3 N and 3 O among its neighbours), 2.25 Å"], "energy_from_the_same_zero_eV": -1.8}, {"binding": "Its Mo is bonded to 1 Ti of the surface; 3 of its Cl are each bonded to 1 Ti of the surface. Within the slab 3 Ti–N bonds opened.", "closest_bonds": ["adsorbate Mo (which had bonds to 5 Cl) to surface Ti (which had 3 N and 3 O among its neighbours), 2.84 Å", "adsorbate Cl (which had bonds to 1 Mo) to surface Ti (which had 3 N and 3 O among its neighbours), 2.37 Å"], "moment_muB": 0.98, "energy_from_the_same_zero_eV": -1.77}], "structure": {"about": "In Å, from the slab's nearest atom, with z along the outward normal.", "cell_ang": [[10.347, 0.0, 0.0], [-5.174, 8.961, 0.0], [0.0, 0.0, 30.0]], "adsorbate": ["Mo 1.79 -0.29 3.15", "Cl 3.37 0.98 2.21", "Cl 3.16 -1.89 4.01", "Cl 0.04 1.24 2.01", "Cl 0.67 -1.81 1.78", "Cl 0.93 0.46 5.07"], "nearest_atoms_of_the_slab": ["Ti 0.00 0.00 0.00", "O -0.88 1.42 -0.79", "O -0.91 -1.45 -0.74", "O 1.68 -2.99 -0.86", "O 1.66 0.01 -0.73", "O 4.28 1.50 -0.87", "O 1.68 2.99 -0.85", "Ti -0.03 -2.92 -1.86", "O 4.27 -1.50 -0.86", "O -0.91 -4.49 -0.86", "N 0.85 1.55 -3.08", "N -1.84 0.00 -3.08", "N 0.85 -1.54 -3.08"]}}, "as_the_other_functionals_relaxed_it": {"rev-vdW-DF2": {"lattice_longer_by_percent": 0.1, "bond_from_its_Cl_to_Ti_ang": 2.37}}, "orbital_levels_from_the_vacuum_eV": {"about": "An empty level within 1.2 eV of the vacuum is left out.", "r²SCAN+rVV10": {"free_adsorbate": {"highest_filled": -6.44, "lowest_empty": -5.95}}}, "runs_below": "They are those on the slab with its adsorbate, and any that ran out of memory. The references' had like inputs, and are left out with their warnings. The first steps were stopped after six on purpose, which the DFT code can call a failure.", "run_times": ["relaxations with a learned potential, and not DFT (114 atoms): 19 s on one shared H100.", "search for poses with the learned potential PET-MAD-S 1.6.0 and D3 (114 atoms): 1,086 s on 16 vCPUs (AMD EPYC).", "r²SCAN+rVV10 first steps from several poses in the DFT code, 3 runs (114 atoms): 1,808 to 5,673 s each on 8 vCPUs (Intel Xeon).", "r²SCAN+rVV10 relaxation, 4 runs (114 atoms): 195 to 2,744 s each on 8 vCPUs (AMD EPYC, Intel Xeon).", "run in the DFT code that needed more memory, 3 runs: 374 to 4,108 s each on 8 vCPUs (AMD EPYC, Intel Xeon).", "r²SCAN+rVV10 forces at displaced structures, for vibrations, in the DFT code (114 atoms): 2,409 s on 16 vCPUs (AMD EPYC).", "r²SCAN+rVV10 single point, 4 runs (114 atoms): 454 to 980 s each on 16 vCPUs (AMD EPYC, Intel Xeon).", "rev-vdW-DF2 relaxation (114 atoms): 514 s on 8 vCPUs (Intel Xeon).", "rev-vdW-DF2 single point (114 atoms): 449 s on 16 vCPUs (Intel Xeon).", "vdW-DF2 relaxation (114 atoms): 1,841 s on 16 vCPUs (AMD EPYC).", "vdW-DF2 single point (114 atoms): 348 s on 16 vCPUs (AMD EPYC)."]}